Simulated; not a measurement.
{"formula": "CeRh3", "space_group": "Pm-3m", "property": "relaxed structure and ground state", "method": {"name": "r²SCAN", "program": "dft", "in_general": "The crystal is relaxed with density functional theory in a plane-wave PAW code, using r²SCAN, a meta-GGA functional, with spin. DFT starts from a learned potential's guess (PET-MAD or PET-OMat) where that lies near the starting structure, and from the starting structure too where the guess goes far. A few collinear magnetic orders are tried wherever a moment survives, and the relaxation keeps the starting symmetry unless such an order lowers it. All this is at 0 K, for perfectly ordered crystals, without zero-point energy, spin–orbit coupling, a Hubbard U or long-range dispersion forces."}, "notes": ["r²SCAN leaves the 4f electron of trivalent Ce at the Fermi level, which can make an insulator a metal. A partly filled 4f shell has several states in r²SCAN, and a calculation can end in one that is up to 0.1 eV per atom above the lowest."], "caution": "Some of these results are doubtful; see the notes after them.", "structure": {"cell": {"a": 4.032}, "sites": [["Ce", "1a", 0, 0, 0], ["Rh", "3c", 0, 0.5, 0.5]], "relaxed_in": "r²SCAN", "starting_structure": "a measured one from the Crystallography Open Database", "before_relaxation": {"space_group": "Pm-3m", "cell": {"a": 4.023}, "sites": [["Ce", "1a", 0, 0, 0], ["Rh", "3c", 0, 0.5, 0.5]]}}, "values": {"volume_Å3_per_atom": 16.38, "density_g_per_cm3": 11.37, "formation_energy_eV_per_atom": -0.656, "cohesive_energy_eV_per_atom": 5.73, "band_gap_eV": 0.0, "magnetic_order": "none"}, "measured": ["Measured at an unlisted temperature: a = 4.023 Å (Harris et al., Journal of the Less-Common Metals 29, 299, 1972; COD 1524497). The relaxed volume is 0.7% larger."], "notes_on_the_results": {"notes": ["Relaxed CeRh₃: space group Pm-3m, 4 atoms in the primitive cell, 16.38 Å³ per atom, 11.37 g/cm³", "Neighbours: Ce has 12 Rh at 2.85 Å [cuboctahedron]. Rh has 4 Ce at 2.85 Å and 8 Rh at 2.85 Å [cuboctahedron].", "Formation energy: −0.656 eV per atom, from fcc Ce (space group Fm-3m) and fcc Rh (space group Fm-3m).", "Cohesive energy: 5.73 eV per atom, from free atoms. The elements' own are Ce 3.97, Rh 5.44. The calculated values leave out spin–orbit coupling.", "Magnetism: no moments. No lower state came from starting with parallel or opposed spins. The first, coarse run had moments, which died in the relaxation.", "Band gap (r²SCAN): none, so it is a metal. The density of states at the Fermi level, averaged over about 0.1 eV, is 0.78 per eV per atom."], "on_the_method": {"caveats": ["The calculated values leave out spin–orbit coupling."]}}, "run_times": {"this_calculation": ["r²SCAN single point, 10 runs: from 8 s (4 atoms, 500 k-points, light settings) to 79 s (8 atoms, 216 k-points, spin-polarised, light settings) on 4 vCPUs (Intel Xeon), summing to 5.9 min.", "r²SCAN relaxation, 3 runs (4 atoms): from 54 s (3,456 k-points, 2 steps) to 70 s (9×9×9 k-mesh, spin-polarised, 4 steps) on 4 vCPUs (Intel Xeon), summing to 3.2 min.", "r²SCAN single point with band energies (4 atoms, 686 k-points, bands at 140 k-points): 19 s on 4 vCPUs (Intel Xeon).", "Together these used 37 vCPU-minutes."]}}